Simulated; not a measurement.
{"formula": "CoO2H", "space_group": "R-3m", "property": "relaxed structure and formation energy", "method": {"name": "r²SCAN+U (U = 2.3 eV on Co)", "program": "dft", "known_error": "On oxides and halides with a U in our tests, it missed measured formation enthalpies by 0.03 eV per atom and volumes by 1% on average. Its competing phases and elements may have used any of our builds. Put on one zero, their energies agreed within 0.13 meV per atom in nine of ten, but about one magnetic run in fifty ended in another state."}, "notes": ["The hull is built from a list of measured and predicted phases of these elements, in the same method. Most of those were relaxed by a learned potential and then loosely by DFT, which in a few left the potential's cell as it was.", "The energies of the metals with a U, and of O₂, F₂ and Cl₂, each have a shift that is fitted to measured formation enthalpies.", "The formation energy leaves out zero-point energy, which matters with so much hydrogen.", "The formation energy is relative to Co's fitted energy, O₂'s fitted energy and H₂ molecules.", "A real form can lie above another if it is made at high pressure or temperature. DFT can also misrank two forms, as r²SCAN puts rutile above anatase, and hcp Co above bcc.", "In a compound of low-spin Fe, Co or Ni without moments, the gap in r²SCAN+U can be too wide as well as too narrow."], "caution": "Some of these results are doubtful; see the notes after them.", "values": {"formation_energy_eV_per_atom": -1.19, "energy_above_hull_meV_per_atom": 8, "band_gap_eV": 2.66, "gap_is_direct": false, "least_direct_gap_eV": 2.83, "density_g_per_cm3": 5.03, "volume_Å3_per_atom": 7.58, "magnetic_order": "none", "dimensions_of_bonding": 3, "is_polar": false, "nearest_neighbours_Å": {"O–H": 1.2, "Co–O": 1.9}, "neighbours": {"Co": "6 O at 1.90 Å [CoO₆ octahedron, angles 83 to 97°]", "O": "1 H at 1.20 Å and 3 Co at 1.90 Å", "H": "2 O at 1.20 Å (180° apart)"}, "shortest_distances_of_other_pairs_Å": {"Co–Co": 2.85}, "lowest_mixture_of_other_formulas": [{"formula": "Co3O4", "space_group": "Fd-3m", "share_of_atoms": 0.583, "formation_energy_eV_per_atom": -1.309, "structure_is_from": "the Materials Project"}, {"formula": "H2O", "space_group": "Cmc2_1", "share_of_atoms": 0.375, "formation_energy_eV_per_atom": -1.094, "structure_is_from": "the Materials Project"}, {"formula": "O2", "share_of_atoms": 0.042}], "energy_above_that_mixture_meV_per_atom": -16}, "measured": ["Measured: density 4.6 g/cm³.", "Measured: density 4.72 g/cm³.", "Measured on CoHO2 (P63/mmc): volume 7.77 Å³/atom (diffraction)."], "structure": {"cell": {"a": 2.849, "c": 12.951}, "sites": [["Co", "3a", 0, 0, 0], ["O", "6c", 0, 0, 0.4074], ["H", "3b", 0, 0, 0.5]], "relaxed_in": "r²SCAN+U (U = 2.3 eV on Co)", "before_relaxation": {"source": "a calculated one from the Materials Project", "space_group": "R-3m", "cell": {"a": 2.849, "c": 12.935}, "sites": [["Co", "3a", 0, 0, 0], ["O", "6c", 0, 0, 0.4073], ["H", "3b", 0, 0, 0.5]]}}, "notes_on_the_results": {"notes": ["A learned potential took the relaxation's first steps, and DFT finished it. Its relaxation looked for no distortion of lower symmetry, except any that an order of spins or orbitals brings. A separate calculation of its harmonic phonons, in the same method, gave an imaginary mode. That may mean that the crystal would distort at 0 K. These values are for the structure as given.", "Through its 6 O, Co shares edges with 6 Co.", "The crystal lies 8 meV per atom above another structure of this formula, one from our own calculations in space group P2_1/m. That structure has a formation energy of −1.199 eV per atom and 7.8 Å³ per atom, and is listed with 8 atoms in its primitive cell. On its own mesh of k-points, that structure's gap is 2.7 eV in r²SCAN+U.", "The relaxed crystal is itself among the listed phases, one from the Materials Project, and the Materials Project or the COD lists a sample in its space group.", "This is the lowest state found from five collinear starts. With the two compared states relaxed and with the full k-points, this state lies 684 meV per Co below parallel spins. Of the final runs with clear moments, the lowest is antiferromagnetic, with moments of up to 3.0 μB, and lies 647 meV per Co above the ground state.", "Occupations of the d shells' natural orbitals, out of 1 for each spin, with U = 2.3 eV on Co: Co, 0.99 × 3, 0.33 × 2 in both spins.", "A run that starts from free atoms' orbitals, with high parallel spins, ends instead in another insulating state with moments of 3.0 μB. That lies 311 meV per atom above the lowest state that a search of the orbitals finds, with both on a starting guess that a learned potential had relaxed and DFT hadn't.", "The band gap is indirect, from a point near k = (0, 0.15, 1.33) to a point near k = (0, 0.29, 0.97). The least direct gap lies at a point near k = (0, 0.24, 1.07). Here k is in the reciprocal axes of the conventional cell."]}, "run_times": {"relaxation_and_ground_state": ["r²SCAN+U single point, 12 runs: from 3 s (4 atoms, 320 k-points, spin-polarised) to 17 s (8 atoms, 392 k-points, spin-polarised, light settings) on 4 vCPUs, summing to 73 s.", "r²SCAN+U search for the lowest filling of the orbitals, 2 runs (4 atoms, 108 k-points, spin-polarised, light settings): 53 to 69 s each on 4 vCPUs (Intel Xeon 6975P-C).", "r²SCAN+U relaxation, 3 runs: from 6 s (4 atoms, 320 k-points, 6 steps) to 9 s (4 atoms, 500 k-points, spin-polarised, 7 steps) on 4 vCPUs, summing to 21 s.", "r²SCAN+U single point with band energies, 3 runs (4 atoms, 1,323 k-points): from 4 s (bands at 47 k-points) to 5 s (bands at 215 k-points) on 4 vCPUs, summing to 13 s.", "Together these used 15 vCPU-minutes."]}}